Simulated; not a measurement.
{"formula": "KNaAgPS4", "space_group": "I-4", "property": "spin–orbit splittings at the band edges", "method": {"name": "r²SCAN with spin–orbit coupling", "program": "dft", "known_error": "In our tests on 11 semiconductors with no atom heavier than tellurium, r²SCAN's split-off energies were typically 5% under the measured ones (in Carrier and Wei, arXiv:cond-mat/0403409), while its gaps are usually too narrow, and its spin splittings have had only one test against measurement (Sakano et al., arXiv:1205.3005)."}, "notes": ["The bands, and so the gap, were made self-consistent with spin–orbit coupling, with no atom moved.", "Coordinates of k are in the reciprocal axes of the conventional cell.", "The remaining notes are on the crystal's structure and ground state.", "r²SCAN puts Cu's and Ag's filled d levels too high, so such a compound's gap is typically 0.6 to 1.1 eV too narrow, and can close."], "values": {"r²SCAN_gap_without_the_coupling_eV": 2.48, "r²SCAN_gap_with_the_coupling_eV": 2.47, "valence_top_at": "near k = (0.01, 0.01, 1)", "conduction_bottom_at": "near k = (0.01, 0.01, 1)", "valence_spin_splitting_meV": 2, "valence_spin_splitting_coefficient_α_eV_Å": 0.06, "conduction_spin_splitting_meV": 1, "conduction_spin_splitting_coefficient_α_eV_Å": "under 0.05"}, "structure": {"cell": {"a": 6.842, "c": 8.102}, "sites": [["K", "2a", 0, 0, 0], ["Na", "2c", 0, 0.5, 0.25], ["Ag", "2d", 0, 0.5, 0.75], ["P", "2b", 0, 0, 0.5], ["S", "8g", 0.1648, 0.1878, 0.6409]], "relaxed_in": "r²SCAN", "starting_structure": "a calculated one from the Open Quantum Materials Database"}, "ground_state": {"method": "r²SCAN", "program": "dft", "energy_above_hull_meV_per_atom": 0, "magnetic_order": "none"}, "notes_on_the_results": {"notes": ["Without the coupling, neither edge is a threefold level that lies clear of the other bands, so no split-off energy is given.", "Spins at the valence edge: the band's two branches lie 1.6 meV apart. The edge lies 0.014 Å⁻¹ from the zone-boundary point k = (0, 0, 1), where time reversal makes them meet, and under 1 meV higher than the band there. Near that point they part by 2αk, with a linear coefficient α of 0.06 eV Å across [0 0 1] and next to nothing along it. The spins turn the opposite way to k as k goes round the point, in Dresselhaus's pattern. Their component along any one axis makes up at most 50% of their squared length, with each direction of k weighted by its splitting squared. Rashba's pattern makes up 0% of the spins' squared length, with the same weights.", "Spins at the conduction edge: the band's two branches lie within 1 meV of each other. Near the zone-boundary point k = (0, 0, 1) they have no splitting that is linear in k, or one with a coefficient under 0.05 eV Å. The fit gives about 0.032, which is too small to be resolved here."]}, "run_times": {"this_property": ["r²SCAN+SOC single point with band energies (8 atoms, 4×4×4 k-mesh, with a search for the band edges over many further k-points): 13 s on 16 vCPUs (Intel Xeon)."]}}